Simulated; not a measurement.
{"formula": "Sc3VO7", "space_group": "C222_1", "property": "electric field gradients and quadrupole couplings", "method": {"name": "r²SCAN", "program": "dft", "known_error": "In our tests on 74 crystals, 83 quadrupole couplings of various elements lay typically 10% from the measured ones, and within 25% four times in five, though small ones can be far off."}, "notes": ["The gradients are for atoms at rest. Vzz is the tensor's principal value of largest size. A coupling is the size of eQVzz/h, for the isotope's tabulated quadrupole moment Q (Stone, IAEA, INDC(NDS)-0833, 2021). A site's number counts its element's sites in the structure's order.", "The remaining notes are on the crystal's structure and ground state.", "The gap in r²SCAN is typically 20 to 30% too narrow, by our tests."], "caution": "Some of these results are doubtful; see the notes after them.", "structure": {"cell": {"a": 7.125, "b": 9.779, "c": 6.895}, "sites": [["Sc", "4a", 0.0582, 0, 0], ["Sc", "8c", 0.2294, 0.2712, 0.7621], ["V", "4a", 0.5133, 0, 0], ["O", "4b", 0, 0.1265, 0.25], ["O", "4b", 0, 0.5685, 0.25], ["O", "4b", 0, 0.8539, 0.25], ["O", "8c", 0.1711, 0.3713, 0.0558], ["O", "8c", 0.2049, 0.3735, 0.4761]], "relaxed_in": "r²SCAN", "starting_structure": "a guess, made by putting other elements into a known structure and scaling its cell"}, "values": {"sites": {"Sc1": {"Vzz_1e21_V_per_m2": 3.7, "asymmetry": 0.76, "isotope": "45Sc", "quadrupole_coupling_size_MHz": 19.7, "highest_NQR_line_MHz": 3.96}, "Sc2": {"Vzz_1e21_V_per_m2": -3.24, "asymmetry": 0.99, "isotope": "45Sc", "quadrupole_coupling_size_MHz": 17.2, "highest_NQR_line_MHz": 3.3}, "V": {"Vzz_1e21_V_per_m2": 3.03, "asymmetry": 0.84, "Vzz_axis": "along c", "isotope": "51V", "quadrupole_coupling_size_MHz": 3.81, "highest_NQR_line_MHz": 0.755}, "O1": {"Vzz_1e21_V_per_m2": -1.31, "asymmetry": 0.97, "isotope": "17O", "quadrupole_coupling_size_MHz": 0.812, "highest_NQR_line_MHz": 0.216}, "O2": {"Vzz_1e21_V_per_m2": 2.16, "asymmetry": 0.31, "isotope": "17O", "quadrupole_coupling_size_MHz": 1.34, "highest_NQR_line_MHz": 0.394}, "O3": {"Vzz_1e21_V_per_m2": 1.92, "asymmetry": 0.88, "isotope": "17O", "quadrupole_coupling_size_MHz": 1.19, "highest_NQR_line_MHz": 0.321}, "O4": {"Vzz_1e21_V_per_m2": -1.93, "asymmetry": 0.86, "isotope": "17O", "quadrupole_coupling_size_MHz": 1.2, "highest_NQR_line_MHz": 0.324}, "O5": {"Vzz_1e21_V_per_m2": 1.47, "asymmetry": 0.69, "isotope": "17O", "quadrupole_coupling_size_MHz": 0.912, "highest_NQR_line_MHz": 0.254}}}, "ground_state": {"method": "r²SCAN", "program": "dft", "energy_above_hull_meV_per_atom": 70, "magnetic_order": "none"}, "notes_on_the_results": {"notes": ["By Löwdin's projections, V's d orbitals hold 3.15 electrons, and dxy + dx²−y² − (dxz + dyz)/2 − dz² is +0.11, with z along the axis of Vzz. These counts move charge from anions to cations, so they compare only between sites with like neighbours, and to about 0.03 electron. A positive imbalance makes Vzz more positive, but uneven p orbitals, which aren't counted, often outweigh it.", "Where the asymmetry is near 1, Vzz's sign and axis say little."]}, "run_times": {"this_property": ["r²SCAN single point with electric field gradients (22 atoms, 180 k-points): 32 s on 4 vCPUs (AMD EPYC).", "r²SCAN single point (22 atoms, 180 k-points): 47 s on 4 vCPUs (AMD EPYC).", "Together these used 5.3 vCPU-minutes."]}}